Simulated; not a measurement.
{"formula": "Hf4SnGeN2", "space_group": "P-6m2", "property": "optical response and colour of a metal", "method": {"name": "r²SCAN", "program": "dft", "known_error": "In our tests on 21 metals, its reflectance near 633 nm missed the measured one by 4 percentage points in the median, but by 19 to 28 in copper, TiN and AuAl₂, and in an earlier test by 38 in VN."}, "notes": ["The spectrum is that of independent particles, without local fields or spin–orbit coupling. The free electrons' damping isn't calculated, but taken as 0.1 eV. The transitions between bands are smeared by 0.1 eV, and their lifetimes, which would smooth peaks and dips, are left out.", "A reflectance is a flat surface's at normal incidence, and the colour is that of its mirror reflection in daylight. They and ε are means over polarisations. The film is free-standing and has that mean ε, and the sunlight is AM1.5G. The sphere is far smaller than the wavelength, and a value for a range is a mean over photon energy. The dip is the lowest clear local minimum from 390 to 750 nm, and its place is only rough.", "The lowest plasmon is taken as the first energy at which ε₁ rises through zero with an ε₂ under 2, or under 5 if that zero is sharp. The strongest peak of energy loss can lie far higher. Over 8 eV ε₁ often grazes zero, so the plasmon can be many eV wide, and another zero could have counted. Its energy hasn't been tested against measurement."], "values": {"unscreened_plasma_energy_of_free_electrons_eV": 5.77, "least_unscreened_plasma_energy_over_polarisations_eV": 3.53, "polarisation_of_plasmon_and_onset": "across c", "lowest_plasmon_eV": 16.81, "interband_onset_eV": null, "reflectance_percent": {"450 nm": 56, "550 nm": 52, "633 nm": 52, "650 nm": 53}, "permittivity_at_633_nm": {"ε1": -0.23, "ε2": 16}, "dip_in_reflectance": {"wavelength_nm": 600, "reflectance_percent": 51}, "interband_ε2": {"0.5 eV": 57, "0.75 eV": 38, "1 eV": 31, "1.25 eV": 29, "1.5 eV": 19, "2 eV": 16, "3 eV": 15, "5 eV": 7.7}, "plasmonic_quality_−ε1/ε2_at_633_nm": 0.01, "colour_CIELAB": {"L*": 78, "a*": -1, "b*": -3, "C*": 3}, "sunlight_absorbed_by_an_opaque_piece_percent": 38, "daylight_through_a_10_nm_film_percent": 24, "width_of_hyperbolic_range_eV": 0.0, "absorption_of_a_small_sphere_in_water_um2_per_um3": {"400 to 700 nm": 14, "700 to 1350 nm": 5.5}, "mean_interband_ε2_from_800_to_2500_nm": 33}, "structure": {"cell": {"a": 3.249, "c": 13.904}, "sites": [["Hf", "2g", 0, 0, 0.3498], ["Hf", "2h", "1/3", "2/3", 0.1704], ["Sn", "1a", 0, 0, 0], ["Ge", "1d", "1/3", "2/3", 0.5], ["N", "2i", "2/3", "1/3", 0.261]], "relaxed_in": "r²SCAN", "starting_structure": "a calculated one from the Open Quantum Materials Database"}, "ground_state": {"method": "r²SCAN", "program": "dft", "energy_above_hull_meV_per_atom": 127, "magnetic_order": "none"}, "notes_on_the_results": {"notes": ["The free electrons' plasma energy is 5.77 eV (6.6 across c and 3.5 along c). The plasmon is given for light polarised across c, where the crystal conducts best. That polarisation's ε₁ first rises through zero at 6.42 eV, but with an ε₂ of 5.1 that is too damped to count as a plasmon. The lowest zero that is sharp, or has little loss, is the plasmon at 16.81 eV.", "Up to 8 eV, the mean ε₂ of the transitions between bands has a local peak of 20 at 2.4 eV. For light polarised across c, the ε₂ of the transitions between bands is already over 1 at 0.3 eV, the lowest energy that is looked at, so no onset is given. A clear window, in which it stays under 1 just above the plasmon, is looked for only where the plasmon lies under 5 eV.", "At 633 nm, by axis, ε is −3.9 + 16i across c and 7.1 + 15i along c. Depending on the polarisation, it reflects 56% across c and 44% along c, a contrast of 12 points.", "The absorption of a small sphere of it in water has no strong, clear peak between 0.5 and 5 eV, but rises to 60 μm² per μm³ by 5 eV. The sphere's plasmon needs ε₁ near −3.5 and a small ε₂.", "From 1.51 eV to 2.77 eV, ε₁ is negative for one polarisation and positive for another, and that is the widest of several such stretches. But to count as hyperbolic it has to be larger in size than ε₂ in both, and no such range is 0.05 eV wide. Within that stretch it comes nearest at 1.85 eV, where ε is −6.1 + 17i across c and 5.4 + 15i along c."]}, "run_times": {"this_property": ["r²SCAN single point with independent-particle optics (8 atoms, 676 k-points, 132 bands, k·p interpolation between the k-points): 91 s on 4 vCPUs (AMD EPYC)."]}}